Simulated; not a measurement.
{"formula": "Ba3Cr2O8", "space_group": "R-3m", "property": "the electronic and static permittivities, Born charges and optical vibrations at Γ", "method": {"name": "the dielectric response, starting from the crystal as relaxed in r²SCANh", "program": "our DFT code", "run_in": "r²SCAN+U, with HSE06's ε∞", "as_run": ["A magnet's response isn't set up here in r²SCANh, and r²SCAN gave no gap of 0.3 eV or more, so the crystal was relaxed again in r²SCAN+U, with a U of 1 eV on Cr. Its cell is then 0.5% larger, and its gap on the k-mesh is 0.44 eV."], "in_general": "Perturbation theory gives the electronic permittivity and, except in most magnets, the Born charges. Where it can't take the ground state's functional, another stands in. Harmonic vibrations give the ions' part. Against measurements, r²SCAN's electronic permittivity was typically 5% off (HSE06's 2%), at worst 31% high or 66% low, and the top frequency 3%. Across 120 crystals, r²SCAN's static permittivity was typically 4% off below 20, and 21% above. Our DFT code gives the electrons' response and force constants. A repeat uses VASP. Our own scripts take slopes where runs give only forces or Berry phases, impose symmetry and sum rules, find the modes, and apply Gonze and Lee's formulas.", "caveats": ["Our DFT code calculated the vibrations at Γ and the Born charges in r²SCAN+U, from the forces and the Berry phases with atoms moved, for the relaxed crystal, in its magnetic order and averaged over that order's domains. Perturbation theory here doesn't take that functional with spin, so the electronic permittivity is HSE06's, on the same structure. In our tests HSE06's electronic permittivity was 5% below the measured one in MnO, and 7 to 25% below PBEsol+U's in four oxides."]}, "notes": ["Our DFT code calculated the vibrations at Γ and the Born charges in r²SCAN+U, from the forces and the Berry phases with atoms moved, for the relaxed crystal, in its magnetic order and averaged over that order's domains. Perturbation theory here doesn't take that functional with spin, so the electronic permittivity is HSE06's, on the same structure. In our tests HSE06's electronic permittivity was 5% below the measured one in MnO, and 7 to 25% below PBEsol+U's in four oxides."], "structure": {"cell": {"a": 5.741, "c": 21.323}, "sites": [["Ba", "3a", 0, 0, 0], ["Ba", "6c", 0, 0, 0.2058], ["Cr", "6c", 0, 0, 0.407], ["O", "6c", 0, 0, 0.3286], ["O", "18h", 0.1601, 0.8399, 0.5658]], "relaxed_in": "r²SCANh", "starting_structure": "a measured one from the Crystallography Open Database"}, "values": {"electronic_permittivity": "3.71 (in HSE06, on the structure from r²SCAN+U)", "static_permittivity": 26.4, "refractive_index": "1.927 (in HSE06, on the structure from r²SCAN+U)", "birefringence": "0.009 (in HSE06, on the structure from r²SCAN+U)", "lowest_optical_vibration_at_Γ_in_cm⁻¹": "36 (in r²SCAN+U)", "highest_vibration_at_Γ_without_the_longitudinal_shift_in_cm⁻¹": "852 (in r²SCAN+U)", "highest_vibration_at_Γ_with_the_longitudinal_shift_in_cm⁻¹": 916}, "notes_on_the_results": {"notes": ["A magnet's response isn't set up here in r²SCANh, and r²SCAN gave no gap of 0.3 eV or more, so the crystal was relaxed again in r²SCAN+U, with a U of 1 eV on Cr. Its cell is then 0.5% larger, and its gap on the k-mesh is 0.44 eV.", "Electronic permittivity ε∞, with the ions held: 3.70 in the plane of a and b and 3.73 along c, with a mean of 3.71. Well below the gap and above the vibrations, the mean gives a refractive index of 1.927, and the birefringence is 0.009, with the higher index for a field along c.", "Born charges in e, as means over directions: Ba1 +2.72 (principal values +2.32, +2.92 and +2.92), Ba2 +3.09 (principal values +2.86, +2.86 and +3.55), Cr +3.51, O1 −1.86 (principal values −3.39, −1.09 and −1.09), O2 −2.03 (principal values −3.34, −1.40 and −1.37).", "Static permittivity, with the ions free and the cell held: 34.1 in the plane of a and b and 11.2 along c, with a mean of 26.4. Of the 22.7 that the ions add to the mean, 13.1 comes from the vibration at 36 cm⁻¹ (kinetic energy 62% Ba and 35% O) and 5.19 from that at 103 cm⁻¹ (56% Ba, 33% O and 11% Cr). The polar vibrations' mean frequency, weighted by what each adds and taken over inverse squares, is 46 cm⁻¹.", "Optical vibrations at Γ, without the longitudinal shift, run from 36 to 852 cm⁻¹, and number 36. The lowest one's kinetic energy is 62% Ba and 35% O, and the highest one's 94% O. With the field that a long polar wave brings, the highest frequency in any direction is 916 cm⁻¹, and that vibration's kinetic energy is 74% O and 26% Cr.", "For comparison, the crystal was relaxed again and calculated wholly in PBEsol, with a U of 2.8 eV on Cr. Its volume there is 2.7% smaller. That gives a mean electronic permittivity of 4.99 and no firm static one, with the lowest vibration at 28i cm⁻¹."]}, "run_times": {"this_calculation": ["Our DFT code, r²SCAN single point, 2 runs (26 atoms, spin-polarised): 19 s (32 k-points) and 2.0 min (120 k-points) on 16 vCPUs.", "Our DFT code, r²SCAN relaxation, 2 runs (26 atoms, spin-polarised): 65 s (120 k-points, 2 steps) and 3.2 min (50 k-points, 10 steps) on 16 vCPUs.", "Our DFT code, r²SCAN+U single point, 3 runs (26 atoms, spin-polarised): from 16 s (32 k-points) to 34 s (120 k-points) on 16 vCPUs (AMD EPYC), summing to 66 s.", "Our DFT code, r²SCAN+U search for the lowest filling of the orbitals (26 atoms, 9 k-points, spin-polarised, light settings): 2.9 min on 4 vCPUs (AMD EPYC).", "Our DFT code, r²SCAN+U relaxation, 2 runs (26 atoms, spin-polarised): 67 s (120 k-points, 2 steps) and 2.6 min (50 k-points, 11 steps) on 16 vCPUs (AMD EPYC).", "Our DFT code, r²SCAN+U single point with band energies, 2 runs (26 atoms, 120 k-points, spin-polarised): 58 s (bands at 102 k-points) and 66 s (bands at 20 k-points) on 16 vCPUs (AMD EPYC).", "Our DFT code, r²SCAN+U finite-difference Γ-point phonons with their ground state, 2 runs (26 atoms, spin-polarised): 2.2 h (120 k-points) and 6.4 h (405 k-points) on 16 vCPUs (Intel Xeon).", "Our DFT code, r²SCAN+U single point with Berry-phase polarisation, 25 runs (26 atoms, 147 k-points, spin-polarised): 3.2 to 13 min each on 16 vCPUs, summing to 2.7 h.", "Our DFT code, HSE06 single point (26 atoms, 24 k-points, spin-polarised): 11 min on 16 vCPUs (Intel Xeon).", "Our DFT code, HSE06 DFPT permittivity and Born charges with their ground state (26 atoms, 24 k-points, spin-polarised): 41 min on 32 vCPUs (AMD EPYC).", "Our DFT code, PBEsol+U single point, 2 runs (26 atoms, 32 k-points, spin-polarised): 38 to 48 s each on 4 vCPUs (AMD EPYC).", "Our DFT code, PBEsol+U single point (26 atoms, 120 k-points, spin-polarised): 27 s on 16 vCPUs (AMD EPYC).", "Our DFT code, PBEsol+U search for the lowest filling of the orbitals (26 atoms, 9 k-points, spin-polarised, light settings): 2.0 min on 4 vCPUs (AMD EPYC).", "Our DFT code, PBEsol+U relaxation, 2 runs (26 atoms, spin-polarised): 1.9 min (120 k-points, 2 steps) and 3.1 min (50 k-points, 10 steps) on 16 vCPUs (Intel Xeon).", "Our DFT code, PBEsol+U single point with band energies, 2 runs (26 atoms, 120 k-points, spin-polarised): 28 s (bands at 20 k-points) and 96 s (bands at 102 k-points) on 16 vCPUs.", "Our DFT code, PBEsol+U DFPT Γ-point phonons, permittivity and Born charges with their ground state (26 atoms, 120 k-points, 320-point k-mesh for the field's response in a reduced basis, spin-polarised): 2.5 h on 32 vCPUs (Intel Xeon).", "Together these used 292 vCPU-hours."]}}